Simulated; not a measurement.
{"material": "Au(111) on CaO(001) (rock salt structure)", "family": "metal films on oxides and halides", "design": {"metal": "Au(111)", "substrate": "CaO(001)"}, "interface": "Au(111) on CaO(001) (rock salt structure)", "metal_structure": "fcc", "model": "A clean film on a clean face, at 0 K. It is strained to a common cell with at least six of its atoms to a layer, and never to a smaller one or a multiple of that, even where the two lattices match, so it usually meets the face at many different sites. The work of adhesion is the work to part them, or twice the metal's surface energy if that is less. The contact angle follows from it by the Young–Dupré equation.", "method": "r²SCAN+rVV10 with PAW at 450 eV, in the DFT code. The learned potential PET-MAD searched for the face's reconstruction and the film's placing, and DFT relaxed the lowest that it found, with the ceramic's lower half held and the film's outer layers rigid. There is no dipole correction. Each material's crystal and surface energy, and an insulator's band edges, were calculated once beforehand, and aren't among this design's timed runs.", "check_against_measurements": {"summary": "The work of adhesion was compared with published wetting, mostly read at second hand (Harding 1970, Ogino 1973, Li 1992, Gladkikh 2015, and others). Nearly all is of liquid drops, whose works were divided by 0.78, the median ratio of the liquids' measured tensions to the calculated surface energies. On 46 pairs, changes were 0.73 J/m² off, against 0.84 for predicting none, but changes of substrate alone were no better than predicting none, and Fe, Co and Ni on silica came out about 1 J/m² too low. So the least change is supported only for a change of metal. A single contact angle, fitted to all pairs, does better, at 0.60. Pairs that reacted in the laboratory were left out, though some are allowed here, such as Ti on MgO. The angle was not scored, and the height and the barrier are unchecked. Three pairs that were found later, on Y₂O₃ and BaTiO₃, were missed by 0.4 to 0.6 J/m², and leave those figures nearly as they are. Only 16 of the listed crystals were compared, so the rest are unchecked, as are films of Sb, Bi and compounds.", "properties": {"work of adhesion": {"bar": "missed, with an error in a change of 0.73 J/m² where at most 0.45 was allowed, and 73% of signs right where 80% were needed", "least_change_taken_as_resolved": "0.8 J/m²"}}, "failed": {"a work of adhesion's change between two substrates": "an error in a change of 0.68 J/m², against a bar of 0.45 and 0.60 for predicting no change"}}, "work_of_adhesion_J_per_m2": 0.87, "work_to_part_J_per_m2": 0.87, "work_to_part_before_sides_relax_J_per_m2": 0.97, "work_to_part_by_PET_MAD_J_per_m2": 0.44, "given_back_as_sides_relax_J_per_m2": {"film": 0.09, "ceramic": 0.02}, "contact_angle_degrees": 107, "metal_surface_energy_J_per_m2": 1.22, "ceramic_surface_energy_mean_of_both_faces_J_per_m2": 0.93, "first_layer_above_highest_ceramic_atom_angstrom": 2.79, "first_layer_to_nearest_ceramic_atom": {"Au–Ca": {"least_angstrom": 3.01, "mean_angstrom": 3.15, "film_atoms": 11, "film_atoms_near_the_least": 10, "near_means_within_angstrom": 0.35}, "Au–O": {"least_angstrom": 2.52, "mean_angstrom": 3.15, "film_atoms": 11, "film_atoms_near_the_least": 4, "near_means_within_angstrom": 0.35}}, "in_the_top_angstrom_of_a_cell_of_the_bare_face": "1 Ca and 1 O", "area_angstrom2": 80.0, "film_principal_strains": [0.0491, -0.0482], "angle_as_laid_between_film_shortest_in_plane_bond_and_face_shortest_repeat_degrees": 12.5, "k_mesh": [5, 2, 1], "electron_barrier_with_HSE06_edges_eV": 3.51, "ceramic_HSE06_gap_on_its_mesh_eV": 5.31, "barrier_range_over_the_middle_atoms_eV": 0.27, "barrier_definition": "The bulk's HSE06 conduction edge, lined up on the electrostatic potential at the slab's middle atoms, less the slab's r²SCAN+rVV10 Fermi level. The range is the span of those atoms' line-ups. That span is between single sites of a thin, relaxed slab, and isn't the mean's error. In 173 test designs the innermost atoms alone moved the mean by at most about 0.25 eV.", "bulk_HSE06_and_r2SCAN_edges_seconds_on_16_CPUs": 8, "structure_relaxed_by_PET_MAD": {"cell_angstrom": [[3.38, 3.38, 0.0], [-13.519, 10.139, 0.0], [0.0, 0.0, 28.485]], "elements": ["Ca", "Ca", "Ca", "Ca", "Ca", "Ca", "Ca", "O", "O", "O", "O", "O", "O", "O", "Ca", "Ca", "Ca", "Ca", "Ca", "Ca", "Ca", "O", "O", "O", "O", "O", "O", "O", "Ca", "Ca", "Ca", "Ca", "Ca", "Ca", "Ca", "O", "O", "O", "O", "O", "O", "O", "Ca", "Ca", "Ca", "Ca", "Ca", "Ca", "Ca", "O", "O", "O", "O", "O", "O", "O", "Au", "Au", "Au", "Au", "Au", "Au", "Au", "Au", "Au", "Au", "Au", "Au", "Au", "Au", "Au", "Au", "Au", "Au", "Au", "Au", "Au", "Au", "Au", "Au", "Au", "Au", "Au", "Au", "Au", "Au", "Au", "Au", "Au", "Au", "Au", "Au", "Au", "Au", "Au", "Au", "Au", "Au", "Au", "Au"], "positions_angstrom": [[-8.45, 11.829, 5.5], [-5.07, 8.449, 5.5], [-8.45, 8.449, 5.5], [-1.69, 5.069, 5.5], [-5.07, 5.069, 5.5], [-11.829, 11.829, 5.5], [-1.69, 1.689, 5.5], [-10.139, 13.518, 5.522], [-6.76, 10.139, 5.522], [-10.139, 10.139, 5.522], [-3.38, 6.759, 5.522], [-6.76, 6.759, 5.522], [-0.0, 3.379, 5.522], [-3.38, 3.379, 5.522], [-10.139, 10.139, 7.859], [-6.76, 6.76, 7.859], [-6.76, 10.139, 7.859], [-3.38, 3.38, 7.859], [-3.38, 6.76, 7.859], [0.0, 0.0, 7.859], [0.0, 3.38, 7.859], [-8.45, 11.829, 7.859], [-5.07, 8.45, 7.859], [-8.45, 8.45, 7.859], [-1.69, 5.07, 7.859], [-5.07, 5.07, 7.859], [1.69, 1.69, 7.859], [-1.69, 1.69, 7.859], [-8.448, 11.827, 10.279], [-5.071, 8.45, 10.278], [-8.451, 8.45, 10.284], [-1.689, 5.068, 10.282], [-5.07, 5.069, 10.277], [1.69, 1.69, 10.275], [-1.692, 1.692, 10.28], [3.38, 3.382, 10.256], [-6.759, 10.141, 10.256], [-10.136, 10.137, 10.256], [-3.376, 6.758, 10.258], [-6.763, 6.764, 10.257], [-0.001, 3.383, 10.254], [-3.378, 3.38, 10.255], [-10.142, 10.143, 12.699], [-6.758, 6.758, 12.695], [-6.761, 10.14, 12.702], [-3.378, 3.379, 12.699], [-3.379, 6.761, 12.695], [-13.517, 10.142, 12.686], [0.004, 3.38, 12.699], [-8.442, 11.824, 12.578], [-5.074, 8.457, 12.573], [-8.452, 8.452, 12.603], [-1.684, 5.066, 12.594], [-5.064, 5.066, 12.571], [-11.829, 11.833, 12.566], [-1.694, 1.698, 12.585], [1.856, 8.186, 15.626], [1.261, 5.399, 15.662], [-0.295, 10.332, 15.871], [-0.914, 7.573, 15.767], [-5.801, 9.085, 15.733], [-3.046, 9.706, 15.855], [-7.977, 11.26, 15.698], [-5.195, 11.861, 15.607], [-10.121, 13.391, 15.873], [-7.362, 14.018, 15.829], [-9.495, 16.149, 15.802], [-0.342, 5.956, 18.144], [2.396, 6.603, 18.153], [-2.476, 8.123, 18.252], [0.297, 8.713, 18.202], [-4.677, 10.303, 18.185], [-1.894, 10.917, 18.247], [-6.779, 12.4, 18.169], [-4.046, 13.038, 18.141], [-8.945, 14.591, 18.254], [-9.537, 11.795, 18.235], [-11.737, 13.993, 18.22], [0.806, 7.136, 20.618], [0.192, 4.371, 20.618], [-1.344, 9.287, 20.618], [-1.959, 6.522, 20.618], [-3.495, 11.438, 20.618], [-4.11, 8.673, 20.618], [-5.646, 13.589, 20.618], [-6.26, 10.823, 20.618], [-7.797, 15.739, 20.618], [-8.411, 12.974, 20.618], [-10.562, 15.125, 20.618], [1.933, 8.263, 22.985], [1.319, 5.498, 22.985], [-0.218, 10.414, 22.985], [-0.832, 7.648, 22.985], [-5.748, 9.185, 22.985], [-2.983, 9.799, 22.985], [-7.899, 11.336, 22.985], [-5.134, 11.95, 22.985], [-10.05, 13.486, 22.985], [-7.284, 14.101, 22.985], [-9.435, 16.252, 22.985]]}, "structure_relaxed_by_DFT": {"cell_angstrom": [[3.38, 3.38, 0.0], [-13.519, 10.139, 0.0], [0.0, 0.0, 28.485]], "elements": ["Ca", "Ca", "Ca", "Ca", "Ca", "Ca", "Ca", "O", "O", "O", "O", "O", "O", "O", "Ca", "Ca", "Ca", "Ca", "Ca", "Ca", "Ca", "O", "O", "O", "O", "O", "O", "O", "Ca", "Ca", "Ca", "Ca", "Ca", "Ca", "Ca", "O", "O", "O", "O", "O", "O", "O", "Ca", "Ca", "Ca", "Ca", "Ca", "Ca", "Ca", "O", "O", "O", "O", "O", "O", "O", "Au", "Au", "Au", "Au", "Au", "Au", "Au", "Au", "Au", "Au", "Au", "Au", "Au", "Au", "Au", "Au", "Au", "Au", "Au", "Au", "Au", "Au", "Au", "Au", "Au", "Au", "Au", "Au", "Au", "Au", "Au", "Au", "Au", "Au", "Au", "Au", "Au", "Au", "Au", "Au", "Au", "Au", "Au", "Au"], "positions_angstrom": [[-8.45, 11.829, 5.5], [-5.07, 8.449, 5.5], [-8.45, 8.449, 5.5], [-1.69, 5.069, 5.5], [-5.07, 5.069, 5.5], [-11.829, 11.829, 5.5], [-1.69, 1.689, 5.5], [-10.139, 13.518, 5.522], [-6.76, 10.139, 5.522], [-10.139, 10.139, 5.522], [-3.38, 6.759, 5.522], [-6.76, 6.759, 5.522], [0.0, 3.379, 5.522], [-3.38, 3.379, 5.522], [-10.139, 10.139, 7.859], [-6.76, 6.76, 7.859], [-6.76, 10.139, 7.859], [-3.38, 3.38, 7.859], [-3.38, 6.76, 7.859], [0.0, 0.0, 7.859], [0.0, 3.38, 7.859], [-8.45, 11.829, 7.859], [-5.07, 8.45, 7.859], [-8.45, 8.45, 7.859], [-1.69, 5.07, 7.859], [-5.07, 5.07, 7.859], [1.69, 1.69, 7.859], [-1.69, 1.69, 7.859], [-8.455, 11.828, 10.256], [-5.071, 8.444, 10.253], [-8.453, 8.445, 10.255], [-1.695, 5.067, 10.257], [-5.075, 5.068, 10.251], [1.687, 1.686, 10.25], [-1.692, 1.685, 10.257], [3.374, 3.378, 10.282], [-6.766, 10.138, 10.289], [-10.133, 10.126, 10.285], [-3.377, 6.749, 10.282], [-6.773, 6.765, 10.283], [-0.013, 3.385, 10.288], [-3.378, 3.37, 10.289], [-10.159, 10.148, 12.662], [-6.752, 6.742, 12.666], [-6.763, 10.129, 12.65], [-3.396, 3.382, 12.654], [-3.395, 6.764, 12.668], [-13.521, 10.132, 12.671], [0.007, 3.36, 12.66], [-8.444, 11.807, 12.608], [-5.089, 8.453, 12.578], [-8.463, 8.443, 12.676], [-1.691, 5.051, 12.664], [-5.07, 5.055, 12.561], [-11.838, 11.824, 12.552], [-1.712, 1.695, 12.636], [1.848, 8.221, 15.216], [1.299, 5.381, 15.276], [-0.307, 10.333, 15.669], [-0.94, 7.612, 15.488], [-5.771, 9.062, 15.427], [-3.047, 9.695, 15.647], [-8.009, 11.309, 15.342], [-5.181, 11.868, 15.19], [-10.13, 13.393, 15.683], [-7.384, 14.04, 15.604], [-9.478, 16.136, 15.56], [-0.331, 5.943, 17.746], [2.376, 6.62, 17.785], [-2.463, 8.113, 17.959], [0.324, 8.69, 17.887], [-4.699, 10.327, 17.86], [-1.907, 10.935, 17.95], [-6.758, 12.378, 17.821], [-4.052, 13.042, 17.729], [-8.945, 14.596, 17.966], [-9.511, 11.775, 17.933], [-11.759, 14.02, 17.915], [0.834, 7.156, 20.227], [0.22, 4.391, 20.227], [-1.316, 9.307, 20.227], [-1.931, 6.542, 20.227], [-3.467, 11.458, 20.227], [-4.082, 8.693, 20.227], [-5.618, 13.609, 20.227], [-6.233, 10.844, 20.227], [-7.769, 15.76, 20.227], [-8.383, 12.994, 20.227], [-10.534, 15.145, 20.227], [1.961, 8.283, 22.594], [1.346, 5.518, 22.594], [-0.19, 10.434, 22.594], [-0.804, 7.669, 22.594], [-5.72, 9.205, 22.594], [-2.955, 9.819, 22.594], [-7.871, 11.356, 22.594], [-5.106, 11.97, 22.594], [-10.022, 13.506, 22.594], [-7.257, 14.121, 22.594], [-9.408, 16.272, 22.594]]}, "run_times": ["search of a film's placings with PET-MAD (100 atoms): 54 s on 16 vCPUs (AMD EPYC).", "r²SCAN+rVV10 relaxation of a slab, 5 runs (44 to 100 atoms): 48 to 947 s each on 16 vCPUs (AMD EPYC, Intel Xeon).", "r²SCAN+rVV10 levels of a slab (100 atoms): 109 s on 16 vCPUs (AMD EPYC)."]}